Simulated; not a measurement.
{"formula": "SrCaPdAu", "space_group": "F-43m", "property": "orbital make-up of the electronic states", "method": {"name": "r²SCAN, with Löwdin's projections of the states", "program": "our DFT code", "known_error": "In our tests on 61 crystals, our DFT code and VASP agreed within 0.05 eV on a centre and 1 point on a share nine times in ten, but another choice of orbitals often changes a share by 10 to 60% of itself, and typically moves a centre by 0.1 eV, or by 0.3 for an early metal's d and 0.7 for a metal's p."}, "notes": ["Our DFT code projects the states on free atoms' orbitals, made orthogonal by Löwdin's method, and our own script averages over energy, so counts and shares are approximate.", "A shell's centre is the mean energy of the middle 80% of its filled states, over all its element's atoms, and its marks are the means around their 10% and 90% points. Its count includes its share of the bonds, so a formally empty shell has one too.", "Energies are from the Fermi level, and states are counted down to −12 eV. A shell may have gaps between its marks, so its centre is a mean and needn't be a level. Weight in a distant band can pull a mark far out, and the centre too.", "Densities of states are of both spins, and are converged to about 5%, except beside narrow peaks and in dips. Those at the Fermi level are averaged over about 0.1 eV, so beside a steep edge they take in its tail.", "The rest of the states lies in shells that aren't named, such as most elements' outer s, or in no orbital, as between the atoms. Most metals' empty p shells aren't projected on, so their neighbours' counts and shares take in part of that weight.", "The empty d shells of Sr and Ca are projected on for the shares, and not for the counts.", "The d shells of Sr and Ca are wide enough to take in part of the neighbours' states, so their weight at the Fermi level can be too high.", "These states are calculated without spin–orbit coupling, which would split Au 5d."], "structure": {"cell": {"a": 7.331}, "sites": [["Sr", "4a", 0, 0, 0], ["Ca", "4b", 0.5, 0.5, 0.5], ["Pd", "4c", 0.25, 0.25, 0.25], ["Au", "4d", 0.75, 0.75, 0.75]], "relaxed_in": "r²SCAN", "starting_structure": "a calculated one from the Alexandria database"}, "values": {"filled_shells": {"Pd 4d": {"electrons_per_atom": 9.7, "centre_eV": -2.66, "lower_mark_eV": -3.1, "upper_mark_eV": -2.2}, "Au 5d": {"electrons_per_atom": 9.9, "centre_eV": -4.82, "lower_mark_eV": -5.0, "upper_mark_eV": -4.6}}, "states_at_the_fermi_level_per_eV_per_atom": 0.54, "mean_states_per_eV_per_atom_in_ranges_from_the_fermi_level": {"−1.5 to 0 eV": 0.25, "−0.3 to 0 eV": 0.38, "0 to 0.3 eV": 0.61, "0 to 1.5 eV": 0.6}, "shares_at_the_fermi_level_percent": {"Sr 4d": 38, "Ca 3d": 23, "Pd 4d": 4, "Au 5d": 2, "the rest": 33}, "states_at_the_fermi_level_per_eV_per_atom_of_its_element": {"Sr 4d": 0.82, "Ca 3d": 0.51, "Pd 4d": 0.093, "Au 5d": 0.036}}, "ground_state": {"method": "r²SCAN", "program": "our DFT code", "energy_above_hull_meV_per_atom": 78, "magnetic_order": "none"}, "notes_on_the_results": {"notes": ["Within 1.5 eV of the Fermi level the density of states, per eV and atom and averaged over about 0.1 eV, is highest (0.68) at +0.70 eV. Within 1.5 eV of the Fermi level it is lowest (0.15) at −0.90 eV."]}, "run_times": {"this_property": ["Our DFT code, r²SCAN single point with density of states, 2 runs (4 atoms, 9×9×9 k-mesh, 16×16×16 k-mesh for the density of states): 25 to 39 s each on 4 vCPUs (Intel Xeon).", "Of these, the runs added for the analysis of the shells (methods run: r²SCAN) used 2.6 vCPU-minutes.", "Of these, the runs added for the analysis of the Fermi level (methods run: r²SCAN) used 1.7 vCPU-minutes.", "A calculation may also rest on runs that weren't added for it."]}}